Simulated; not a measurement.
{"material": "ZrAl₃ on Ge(001)", "family": "metallic compounds on silicon and germanium", "design": {"semiconductor": "Ge", "face": "(001)", "contact": "ZrAl3"}, "name": "ZrAl₃ on Ge(001)", "semiconductor": "Ge", "semiconductor_face": "(001)", "contact": "ZrAl3", "contact_structure": "relaxed from COD 2100751", "contact_space_group": "I4/mmm", "spin": "none, so any magnetic order is left out", "terminating_element": null, "segregated_element": null, "method": "Periodic cells of alternating semiconductor and contact, each with two interfaces and its own orientation of the contact, which takes the strain. The learned potential PET-MAD chose each cell's endings and arrangement. Our DFT code then relaxed all but the semiconductor's middle in r²SCAN (PAW, 480 eV). A barrier joins r²SCAN's Fermi level to the bulk's HSE06 band edges through the electrostatic potential in that middle, with spin–orbit coupling in the valence edge. It and the interface energy are means of the cell's two interfaces. The interface energy is against the bulk semiconductor and the strained contact, whose strain energy is the learned potential's, at the chemical potentials given, which are in the middle of any range that is left free, and against the pure element for any added atoms. That with no reservoir has each cell at the potentials that favour it least, of those that the two crystals allow. A relaxation has settled once its forces are under 0.12 eV/Å and the next step promises under 0.03 eV, or once they are under 0.35 eV/Å and two steps have gained under 0.03 eV.", "check_against_measurements": {"summary": "This method failed its comparison with measurements on such contacts. Against published barriers of 12 compound contacts on Si and Ge, half of them sputtered nitrides and most with one reading, it was 0.30 eV off (root mean square). The difference between two contacts was 0.36 eV off, which is worse than the 0.26 eV of predicting none, and had the right sign in only 7 of 18 pairs that differ by 0.2 eV or more. Three of the nitrides, including the worst miss, had an amorphous layer at the interface, which the calculation lacks, but it fails without them too. SiGe and interface energies are unchecked. So these values are this method's, and aren't known to be a real contact's.", "properties": {}}, "known_limit": "In the comparison with measurements, six of the seven contacts on Ge whose electron barriers were calculated under 0.35 eV measure 0.49 to 0.60 eV. So a low calculated electron barrier on Ge, or a high one for holes, is probably not a real contact's.", "notes": ["every interface is clean and at 0 K; the search lets the outer 3 to 4 Å of each crystal mix, which for a reactive metal can take up most or all of the contact, as that may be only 11 Å thick", "the search is short and can miss the lowest arrangement, and the barriers have no image lowering or band bending", "the k-mesh is shifted to leave out the zone's centre, so states at a band's very edge aren't sampled; a negative barrier means that the Fermi level lies in the band, and its size is rough", "VASP supplied the band edges' small steps from the k-mesh to the true extrema, and the spin–orbit shift"], "caution": "Some of these results are doubtful; see the notes after them.", "electron_barrier_eV": 0.37, "hole_barrier_eV": 0.28, "hse06_band_gap_eV": 0.65, "interface_energy_J_per_m2": 1.04, "interface_energy_with_no_reservoir_J_per_m2": 1.38, "values_are": "means over the cells", "cells_without_a_result": 0, "barrier_standard_error_eV": 0.28, "barrier_standard_error_is": "from these cells' scatter", "chemical_potentials_against_the_elements_eV": {"Ge": 0.0, "Zr": -1.06, "Al": -0.35}, "cells": [{"contact_face": "(001)", "contact_strains_percent": [0.3, 0.3], "area_angstrom2": 64.4, "formula": "Al48Ge60Zr18", "electron_barrier_eV": 0.09, "hole_barrier_eV": 0.57, "interface_energy_J_per_m2": 1.07, "rough_electron_barriers_at_the_semiconductors_upper_and_lower_faces_from_the_field_in_its_middle_eV": [-0.02, 0.19], "k_mesh": [4, 4, 1], "largest_force_eV_per_angstrom": 0.097, "relaxation_settled": true, "thickest_mixed_layer_angstrom": 0.4, "contact_atoms": 66, "contact_atoms_over_3.6_angstrom_from_the_semiconductors": 49, "structure_from_the_learned_potential": {"lattice_angstrom": [[8.027, 0.0, 0.0], [0.0, 8.027, 0.0], [1.981, -0.002, 39.022]], "species": ["Al", "Al", "Al", "Al", "Zr", "Zr", "Zr", "Zr", "Al", "Al", "Al", "Al", "Al", "Al", "Al", "Al", "Ge", "Ge", "Ge", "Ge", "Zr", "Ge", "Ge", "Ge", "Ge", "Ge", "Ge", "Ge", "Ge", "Ge", "Ge", "Ge", "Ge", "Ge", "Ge", "Ge", "Ge", "Ge", "Ge", "Ge", "Ge", "Ge", "Ge", "Ge", "Ge", "Ge", "Ge", "Ge", "Ge", "Ge", "Ge", "Ge", "Ge", "Ge", "Ge", "Ge", "Ge", "Ge", "Ge", "Ge", "Ge", "Ge", "Ge", "Ge", "Ge", "Ge", "Ge", "Ge", "Ge", "Ge", "Ge", "Ge", "Ge", "Zr", "Ge", "Ge", "Ge", "Ge", "Zr", "Zr", "Zr", "Zr", "Al", "Al", "Al", "Al", "Al", "Al", "Al", "Al", "Al", "Al", "Al", "Al", "Al", "Al", "Al", "Al", "Zr", "Zr", "Zr", "Zr", "Al", "Al", "Al", "Al", "Al", "Al", "Al", "Al", "Zr", "Zr", "Zr", "Zr", "Al", "Al", "Al", "Al", "Al", "Al", "Al", "Al", "Al", "Al", "Al", "Al"], "cartesian_positions_angstrom": [[2.022, 2.01, -14.264], [6.025, 6.026, -14.266], [2.022, 6.025, -14.264], [6.025, 2.01, -14.264], [4.023, 8.031, -14.121], [8.038, 8.031, -14.086], [4.024, 4.018, -14.069], [8.038, 4.017, -14.038], [5.98, 8.03, -12.123], [2.067, 8.03, -12.121], [5.969, 4.016, -12.098], [2.077, 4.016, -12.096], [8.034, 6.153, -11.955], [8.035, 1.88, -11.957], [4.02, 1.994, -11.939], [4.02, 6.037, -11.938], [5.983, 6.084, -10.195], [5.984, 1.951, -10.195], [2.059, 1.955, -10.194], [2.06, 6.083, -10.192], [8.033, 4.014, -10.144], [6.027, 8.032, -8.607], [2.013, 8.032, -8.606], [5.898, 4.022, -8.553], [2.144, 4.02, -8.552], [4.019, 8.031, -7.174], [8.032, 0.0, -7.165], [8.033, 4.012, -7.101], [4.021, 4.02, -7.02], [4.014, 6.074, -5.678], [4.014, 1.962, -5.679], [0.001, 6.045, -5.701], [0.001, 1.983, -5.7], [6.02, 2.007, -4.257], [6.02, 6.02, -4.257], [2.007, 2.007, -4.257], [2.007, 6.02, -4.257], [6.02, 4.013, -2.838], [6.02, 8.027, -2.838], [2.007, 4.013, -2.838], [2.007, 8.027, -2.838], [0.0, 0.0, -1.419], [0.0, 4.013, -1.419], [4.013, 0.0, -1.419], [4.013, 4.013, -1.419], [0.0, 2.007, 0.0], [0.0, 6.02, 0.0], [4.013, 2.007, 0.0], [4.013, 6.02, 0.0], [2.007, 6.02, 1.419], [2.007, 2.007, 1.419], [6.02, 6.02, 1.419], [6.02, 2.007, 1.419], [2.007, 8.027, 2.838], [2.007, 4.013, 2.838], [6.02, 8.027, 2.838], [6.02, 4.013, 2.838], [4.013, 4.013, 4.257], [4.013, 0.0, 4.257], [8.027, 4.013, 4.257], [8.027, 0.0, 4.257], [4.006, 6.019, 5.657], [4.016, 2.007, 5.694], [8.022, 6.019, 5.702], [8.028, 2.007, 5.711], [5.974, 6.012, 7.097], [2.038, 6.016, 7.1], [2.008, 2.0, 7.157], [6.022, 2.002, 7.16], [6.028, 7.998, 8.6], [1.975, 8.004, 8.603], [1.974, 4.024, 8.602], [6.028, 4.026, 8.606], [4.009, 1.998, 9.424], [3.996, 4.792, 9.91], [3.997, 7.238, 9.912], [8.013, 7.285, 9.877], [8.015, 4.758, 9.878], [5.982, 3.965, 11.747], [5.981, 0.04, 11.749], [2.011, 0.042, 11.749], [2.011, 3.964, 11.749], [3.997, 2.005, 12.221], [8.009, 2.004, 12.073], [3.994, 6.018, 12.283], [8.009, 6.017, 12.241], [6.015, 2.004, 14.078], [1.973, 2.005, 14.078], [3.993, 0.016, 14.098], [3.994, 3.994, 14.099], [6.006, 6.018, 14.079], [1.981, 6.018, 14.079], [8.007, 0.023, 14.072], [8.007, 3.986, 14.073], [6.003, 4.01, 16.254], [6.003, 0.002, 16.255], [1.986, 4.009, 16.253], [1.986, 0.002, 16.253], [8.008, 2.006, 16.35], [8.008, 6.019, 16.322], [3.995, 2.006, 16.34], [3.995, 6.019, 16.327], [3.994, 4.014, 18.378], [3.994, -0.003, 18.378], [8.006, 4.016, 18.38], [8.007, -0.005, 18.38], [6.002, 6.018, 18.377], [6.0, 2.005, 18.383], [1.989, 6.019, 18.377], [1.992, 2.004, 18.384], [3.999, 6.017, 20.414], [3.999, 2.007, 20.416], [8.014, 6.017, 20.414], [8.014, 2.007, 20.413], [6.006, 4.012, 20.548], [6.006, 8.025, 20.54], [1.993, 4.012, 20.539], [1.993, 8.025, 20.549], [6.003, 6.017, 22.673], [6.004, 2.012, 22.673], [1.991, 6.013, 22.684], [1.99, 2.016, 22.684], [3.988, 4.013, 22.685], [3.996, 8.026, 22.668], [8.018, 4.012, 22.684], [8.011, 8.026, 22.668]]}, "structure_relaxed_in_r2scan": {"lattice_angstrom": [[8.027, 0.0, 0.0], [0.0, 8.027, 0.0], [1.984, -0.003, 39.006]], "species": ["Al", "Al", "Al", "Al", "Zr", "Zr", "Zr", "Zr", "Al", "Al", "Al", "Al", "Al", "Al", "Al", "Al", "Ge", "Ge", "Ge", "Ge", "Zr", "Ge", "Ge", "Ge", "Ge", "Ge", "Ge", "Ge", "Ge", "Ge", "Ge", "Ge", "Ge", "Ge", "Ge", "Ge", "Ge", "Ge", "Ge", "Ge", "Ge", "Ge", "Ge", "Ge", "Ge", "Ge", "Ge", "Ge", "Ge", "Ge", "Ge", "Ge", "Ge", "Ge", "Ge", "Ge", "Ge", "Ge", "Ge", "Ge", "Ge", "Ge", "Ge", "Ge", "Ge", "Ge", "Ge", "Ge", "Ge", "Ge", "Ge", "Ge", "Ge", "Zr", "Ge", "Ge", "Ge", "Ge", "Zr", "Zr", "Zr", "Zr", "Al", "Al", "Al", "Al", "Al", "Al", "Al", "Al", "Al", "Al", "Al", "Al", "Al", "Al", "Al", "Al", "Zr", "Zr", "Zr", "Zr", "Al", "Al", "Al", "Al", "Al", "Al", "Al", "Al", "Zr", "Zr", "Zr", "Zr", "Al", "Al", "Al", "Al", "Al", "Al", "Al", "Al", "Al", "Al", "Al", "Al"], "cartesian_positions_angstrom": [[2.02, 2.003, -14.263], [6.02, 6.028, -14.267], [2.02, 6.029, -14.266], [6.019, 2.004, -14.267], [4.021, 8.03, -14.1], [8.031, 8.03, -14.073], [4.019, 4.016, -14.051], [8.033, 4.016, -14.011], [5.971, 8.029, -12.143], [2.07, 8.029, -12.143], [5.959, 4.016, -12.14], [2.081, 4.016, -12.138], [8.033, 6.165, -11.95], [8.034, 1.867, -11.952], [4.02, 1.998, -11.934], [4.019, 6.035, -11.934], [5.987, 6.08, -10.203], [5.989, 1.95, -10.202], [2.05, 1.95, -10.203], [2.05, 6.081, -10.205], [8.032, 4.015, -10.184], [6.019, 8.028, -8.622], [2.014, 8.028, -8.622], [5.945, 4.016, -8.508], [2.089, 4.016, -8.509], [4.016, 8.028, -7.174], [8.029, -0.0, -7.179], [8.029, 4.013, -7.054], [4.016, 4.015, -7.021], [4.014, 6.078, -5.678], [4.014, 1.952, -5.678], [0.001, 6.054, -5.698], [0.0, 1.972, -5.698], [6.02, 2.007, -4.257], [6.02, 6.02, -4.257], [2.007, 2.007, -4.257], [2.007, 6.02, -4.257], [6.02, 4.013, -2.838], [6.02, 8.027, -2.838], [2.007, 4.013, -2.838], [2.007, 8.027, -2.838], [0.0, 0.0, -1.419], [0.0, 4.013, -1.419], [4.013, 0.0, -1.419], [4.013, 4.013, -1.419], [0.0, 2.007, 0.0], [0.0, 6.02, 0.0], [4.013, 2.007, 0.0], [4.013, 6.02, 0.0], [2.007, 6.02, 1.419], [2.007, 2.007, 1.419], [6.02, 6.02, 1.419], [6.02, 2.007, 1.419], [2.007, 8.027, 2.838], [2.007, 4.013, 2.838], [6.02, 8.027, 2.838], [6.02, 4.013, 2.838], [4.013, 4.013, 4.257], [4.013, 0.0, 4.257], [8.027, 4.013, 4.257], [8.027, 0.0, 4.257], [4.008, 6.02, 5.682], [4.012, 2.006, 5.672], [8.022, 6.02, 5.708], [8.025, 2.006, 5.695], [5.992, 6.018, 7.116], [2.022, 6.018, 7.117], [2.019, 2.004, 7.128], [6.004, 2.006, 7.127], [6.049, 8.026, 8.608], [1.96, 8.025, 8.609], [1.958, 4.011, 8.611], [6.049, 4.012, 8.612], [4.006, 2.011, 9.482], [4.001, 4.822, 9.904], [4.004, 7.222, 9.905], [8.016, 7.269, 9.925], [8.017, 4.777, 9.924], [5.975, 3.972, 11.743], [5.976, 0.042, 11.745], [2.023, 0.042, 11.745], [2.022, 3.971, 11.744], [3.999, 2.007, 12.266], [8.012, 2.007, 12.014], [3.998, 6.02, 12.299], [8.012, 6.02, 12.283], [6.035, 2.007, 14.078], [1.96, 2.008, 14.078], [3.998, 0.013, 14.106], [3.998, 4.001, 14.105], [6.016, 6.02, 14.109], [1.979, 6.02, 14.11], [8.011, 0.026, 14.08], [8.011, 3.987, 14.079], [6.01, 4.011, 16.221], [6.01, 0.004, 16.223], [1.985, 4.011, 16.222], [1.985, 0.004, 16.222], [8.012, 2.007, 16.314], [8.012, 6.02, 16.308], [3.998, 2.008, 16.334], [3.998, 6.02, 16.319], [3.996, 4.02, 18.374], [3.998, -0.005, 18.375], [8.012, 4.016, 18.365], [8.01, -0.002, 18.366], [6.006, 6.023, 18.369], [6.009, 2.005, 18.372], [1.987, 6.021, 18.369], [1.984, 2.007, 18.372], [3.998, 6.018, 20.419], [3.997, 2.01, 20.409], [8.007, 6.017, 20.427], [8.007, 2.011, 20.421], [6.003, 4.014, 20.517], [6.003, 8.027, 20.506], [1.989, 4.014, 20.517], [1.989, 8.027, 20.509], [6.004, 6.017, 22.663], [6.004, 2.011, 22.665], [1.989, 6.016, 22.659], [1.99, 2.012, 22.661], [3.983, 4.015, 22.68], [3.998, 8.027, 22.666], [8.022, 4.014, 22.679], [8.007, 8.027, 22.664]]}}, {"contact_face": "(001)", "contact_strains_percent": [0.3, 0.3], "area_angstrom2": 80.5, "formula": "Al48Ge83Zr20", "electron_barrier_eV": 0.65, "hole_barrier_eV": 0.0, "interface_energy_J_per_m2": 1.02, "k_mesh": [4, 4, 1], "largest_force_eV_per_angstrom": 0.104, "relaxation_settled": true, "thickest_mixed_layer_angstrom": 0.2, "contact_atoms": 68, "contact_atoms_over_3.6_angstrom_from_the_semiconductors": 43, "structure_from_the_learned_potential": {"lattice_angstrom": [[4.013, 8.027, 0.0], [-8.027, 4.013, 0.0], [-2.794, 0.386, 38.304]], "species": ["Al", "Al", "Al", "Al", "Al", "Al", "Al", "Al", "Al", "Al", "Al", "Al", "Al", "Al", "Zr", "Ge", "Zr", "Zr", "Zr", "Zr", "Ge", "Ge", "Ge", "Ge", "Ge", "Ge", "Ge", "Ge", "Ge", "Ge", "Ge", "Ge", "Ge", "Ge", "Ge", "Ge", "Ge", "Ge", "Ge", "Ge", "Ge", "Ge", "Ge", "Ge", "Ge", "Ge", "Ge", "Ge", "Ge", "Ge", "Ge", "Ge", "Ge", "Ge", "Ge", "Ge", "Ge", "Ge", "Ge", "Ge", "Ge", "Ge", "Ge", "Ge", "Ge", "Ge", "Ge", "Ge", "Ge", "Ge", "Ge", "Ge", "Ge", "Ge", "Ge", "Ge", "Ge", "Ge", "Ge", "Ge", "Ge", "Ge", "Ge", "Ge", "Ge", "Ge", "Ge", "Ge", "Ge", "Ge", "Ge", "Ge", "Ge", "Ge", "Ge", "Ge", "Ge", "Ge", "Ge", "Ge", "Ge", "Zr", "Zr", "Zr", "Zr", "Ge", "Zr", "Al", "Al", "Al", "Al", "Al", "Al", "Al", "Al", "Al", "Al", "Al", "Al", "Al", "Al", "Al", "Al", "Al", "Al", "Al", "Zr", "Zr", "Zr", "Zr", "Zr", "Al", "Al", "Al", "Al", "Al", "Al", "Al", "Al", "Al", "Al", "Zr", "Zr", "Zr", "Zr", "Zr", "Al", "Al", "Al", "Al", "Al"], "cartesian_positions_angstrom": [[-1.996, 8.045, -14.971], [0.888, 7.713, -14.872], [-4.878, 8.37, -14.873], [0.413, 4.765, -14.866], [-2.506, 5.2, -14.856], [3.624, 7.296, -14.862], [-5.504, 2.854, -14.852], [0.01, 2.021, -14.806], [-5.241, 5.62, -14.78], [-2.765, 2.434, -14.781], [-0.827, 6.507, -13.295], [-3.167, 9.572, -13.28], [-1.477, 0.846, -12.74], [1.498, 3.191, -12.737], [2.017, 6.031, -12.658], [-4.003, 4.024, -12.587], [-1.301, 3.824, -12.51], [-6.703, 4.229, -12.505], [-0.25, 9.294, -12.397], [-3.739, 6.781, -12.396], [-0.115, 6.665, -10.943], [-3.889, 9.376, -10.932], [0.008, 2.023, -10.876], [-5.584, 6.064, -10.115], [-2.431, 1.976, -10.118], [-1.691, 10.005, -10.012], [-2.306, 6.058, -10.009], [2.014, 6.027, -9.788], [-5.9, 4.041, -8.619], [-2.117, 3.996, -8.617], [2.028, 8.115, -8.512], [1.999, 3.942, -8.509], [-1.999, 8.033, -8.479], [-7.951, 4.064, -7.175], [-0.065, 3.971, -7.175], [-4.01, 4.016, -7.066], [0.018, 8.004, -7.074], [-4.017, 8.054, -7.072], [0.0, 10.021, -5.668], [-4.013, 6.036, -5.668], [-4.011, 10.086, -5.699], [0.001, 2.01, -5.694], [-0.001, 5.974, -5.698], [2.007, 6.02, -4.257], [-2.007, 2.007, -4.257], [-2.007, 6.02, -4.257], [-2.007, 10.033, -4.257], [-6.02, 6.02, -4.257], [2.007, 8.027, -2.838], [-2.007, 4.013, -2.838], [-2.007, 8.027, -2.838], [-6.02, 4.013, -2.838], [-6.02, 8.027, -2.838], [-4.013, 8.027, -1.419], [0.0, 0.0, -1.419], [0.0, 4.013, -1.419], [0.0, 8.027, -1.419], [-4.013, 4.013, -1.419], [-4.013, 10.033, 0.0], [0.0, 2.007, 0.0], [0.0, 6.02, 0.0], [0.0, 10.033, 0.0], [-4.013, 6.02, 0.0], [-2.007, 6.02, 1.419], [-2.007, 10.033, 1.419], [-6.02, 6.02, 1.419], [2.007, 6.02, 1.419], [-2.007, 2.007, 1.419], [-2.007, 8.027, 2.838], [-6.02, 4.013, 2.838], [-6.02, 8.027, 2.838], [2.007, 8.027, 2.838], [-2.007, 4.013, 2.838], [0.0, 4.013, 4.257], [0.0, 8.027, 4.257], [-4.013, 4.013, 4.257], [-4.013, 8.027, 4.257], [0.0, 0.0, 4.257], [-0.024, 6.021, 5.664], [0.042, 10.031, 5.708], [-4.066, 6.018, 5.699], [-3.99, 10.035, 5.664], [-0.004, 2.004, 5.699], [2.006, 6.026, 7.039], [-2.039, 6.015, 7.077], [-1.989, 10.044, 7.092], [-6.069, 6.081, 7.178], [-1.964, 1.922, 7.183], [-1.931, 3.995, 8.501], [-2.012, 8.024, 8.505], [-6.138, 4.026, 8.545], [2.006, 4.141, 8.583], [2.007, 7.887, 8.624], [-4.022, 4.004, 9.782], [-4.0, 8.345, 10.031], [-0.037, 7.694, 10.044], [-0.003, 4.458, 10.064], [-4.042, 11.551, 10.159], [0.102, 1.984, 10.749], [-3.364, 6.136, 10.912], [-0.649, 9.911, 10.935], [-0.802, 6.227, 12.393], [-3.181, 9.738, 12.42], [2.308, 8.85, 12.535], [-6.326, 7.265, 12.552], [-1.193, 3.501, 12.626], [-3.943, 3.996, 12.658], [-6.805, 4.502, 12.754], [2.018, 6.034, 12.839], [-3.562, 6.837, 13.268], [-0.422, 9.201, 13.284], [-4.382, 11.277, 14.786], [0.012, 2.02, 14.817], [0.406, 4.794, 14.825], [-4.824, 8.518, 14.853], [0.85, 7.543, 14.857], [-5.258, 5.6, 14.885], [-5.65, 2.874, 14.881], [-2.736, 2.429, 14.908], [-2.341, 5.164, 14.905], [-1.998, 8.03, 14.942], [-0.778, 6.41, 17.043], [-3.192, 9.642, 17.04], [-1.58, 0.8, 17.007], [-3.991, 4.013, 17.04], [-6.403, 7.23, 17.014], [-3.597, 6.835, 17.104], [2.034, 6.025, 17.117], [-0.378, 9.216, 17.11], [-6.808, 4.415, 17.114], [-1.168, 3.608, 17.112], [0.827, 7.625, 19.16], [-5.592, 2.808, 19.154], [0.022, 2.005, 19.155], [-2.391, 5.219, 19.158], [-4.794, 8.423, 19.159], [0.425, 4.819, 19.161], [-1.983, 8.023, 19.155], [-4.393, 11.239, 19.16], [-2.788, 2.406, 19.154], [-5.189, 5.619, 19.156], [2.04, 6.021, 21.202], [-0.364, 9.238, 21.204], [-6.796, 4.414, 21.209], [-1.188, 3.601, 21.2], [-3.59, 6.822, 21.206], [-0.777, 6.42, 21.288], [-3.17, 9.638, 21.271], [-1.573, 0.805, 21.308], [-3.994, 4.011, 21.298], [-6.409, 7.217, 21.272]]}, "structure_relaxed_in_r2scan": {"lattice_angstrom": [[4.013, 8.027, 0.0], [-8.027, 4.013, 0.0], [-2.754, 0.397, 38.266]], "species": ["Al", "Al", "Al", "Al", "Al", "Al", "Al", "Al", "Al", "Al", "Al", "Al", "Al", "Al", "Zr", "Ge", "Zr", "Zr", "Zr", "Zr", "Ge", "Ge", "Ge", "Ge", "Ge", "Ge", "Ge", "Ge", "Ge", "Ge", "Ge", "Ge", "Ge", "Ge", "Ge", "Ge", "Ge", "Ge", "Ge", "Ge", "Ge", "Ge", "Ge", "Ge", "Ge", "Ge", "Ge", "Ge", "Ge", "Ge", "Ge", "Ge", "Ge", "Ge", "Ge", "Ge", "Ge", "Ge", "Ge", "Ge", "Ge", "Ge", "Ge", "Ge", "Ge", "Ge", "Ge", "Ge", "Ge", "Ge", "Ge", "Ge", "Ge", "Ge", "Ge", "Ge", "Ge", "Ge", "Ge", "Ge", "Ge", "Ge", "Ge", "Ge", "Ge", "Ge", "Ge", "Ge", "Ge", "Ge", "Ge", "Ge", "Ge", "Ge", "Ge", "Ge", "Ge", "Ge", "Ge", "Ge", "Ge", "Zr", "Zr", "Zr", "Zr", "Ge", "Zr", "Al", "Al", "Al", "Al", "Al", "Al", "Al", "Al", "Al", "Al", "Al", "Al", "Al", "Al", "Al", "Al", "Al", "Al", "Al", "Zr", "Zr", "Zr", "Zr", "Zr", "Al", "Al", "Al", "Al", "Al", "Al", "Al", "Al", "Al", "Al", "Zr", "Zr", "Zr", "Zr", "Zr", "Al", "Al", "Al", "Al", "Al"], "cartesian_positions_angstrom": [[-2.0, 8.033, -14.998], [0.862, 7.689, -14.884], [-4.865, 8.373, -14.886], [0.404, 4.778, -14.882], [-2.486, 5.205, -14.872], [3.618, 7.273, -14.877], [-5.53, 2.835, -14.867], [0.0, 2.011, -14.843], [-5.237, 5.603, -14.811], [-2.784, 2.43, -14.814], [-0.848, 6.513, -13.242], [-3.159, 9.544, -13.239], [-1.508, 0.83, -12.765], [1.515, 3.187, -12.765], [2.008, 6.022, -12.653], [-4.011, 4.016, -12.588], [-1.261, 3.766, -12.56], [-6.757, 4.263, -12.552], [-0.276, 9.311, -12.413], [-3.733, 6.752, -12.41], [-0.08, 6.336, -10.914], [-3.929, 9.695, -10.912], [0.002, 2.01, -10.871], [-5.597, 6.051, -10.126], [-2.422, 1.983, -10.124], [-1.678, 9.959, -9.993], [-2.328, 6.099, -9.992], [2.013, 6.022, -9.676], [-5.892, 4.024, -8.624], [-2.132, 4.008, -8.621], [2.01, 8.137, -8.473], [2.004, 3.906, -8.473], [-2.005, 8.029, -8.451], [-7.941, 4.064, -7.176], [-0.083, 3.964, -7.172], [-4.013, 4.016, -7.06], [0.004, 8.016, -7.048], [-4.016, 8.041, -7.048], [-0.003, 10.033, -5.656], [-4.011, 6.024, -5.656], [-4.014, 10.082, -5.696], [0.0, 2.007, -5.688], [0.001, 5.975, -5.696], [2.007, 6.02, -4.257], [-2.007, 2.007, -4.257], [-2.007, 6.02, -4.257], [-2.007, 10.033, -4.257], [-6.02, 6.02, -4.257], [2.007, 8.027, -2.838], [-2.007, 4.013, -2.838], [-2.007, 8.027, -2.838], [-6.02, 4.013, -2.838], [-6.02, 8.027, -2.838], [-4.013, 8.027, -1.419], [0.0, 0.0, -1.419], [0.0, 4.013, -1.419], [0.0, 8.027, -1.419], [-4.013, 4.013, -1.419], [-4.013, 10.033, 0.0], [0.0, 2.007, 0.0], [0.0, 6.02, 0.0], [0.0, 10.033, 0.0], [-4.013, 6.02, 0.0], [-2.007, 6.02, 1.419], [-2.007, 10.033, 1.419], [-6.02, 6.02, 1.419], [2.007, 6.02, 1.419], [-2.007, 2.007, 1.419], [-2.007, 8.027, 2.838], [-6.02, 4.013, 2.838], [-6.02, 8.027, 2.838], [2.007, 8.027, 2.838], [-2.007, 4.013, 2.838], [0.0, 4.013, 4.257], [0.0, 8.027, 4.257], [-4.013, 4.013, 4.257], [-4.013, 8.027, 4.257], [0.0, 0.0, 4.257], [-0.018, 6.027, 5.645], [0.026, 10.027, 5.715], [-4.073, 6.018, 5.691], [-4.015, 10.028, 5.646], [-0.012, 2.009, 5.694], [1.995, 6.056, 7.026], [-2.033, 6.007, 7.04], [-2.027, 9.974, 7.077], [-6.079, 6.1, 7.174], [-1.968, 1.935, 7.191], [-1.89, 4.032, 8.484], [-2.028, 7.954, 8.521], [-6.168, 3.983, 8.452], [2.033, 4.186, 8.567], [2.007, 7.906, 8.632], [-4.03, 3.968, 9.656], [-3.981, 8.296, 10.062], [-0.043, 7.724, 10.062], [0.028, 4.497, 10.07], [-4.008, 11.556, 10.152], [0.119, 2.014, 10.719], [-4.48, 6.002, 10.869], [-0.636, 9.97, 10.874], [-0.706, 6.246, 12.426], [-3.152, 9.751, 12.406], [2.413, 8.885, 12.536], [-6.369, 7.238, 12.603], [-1.199, 3.548, 12.525], [-3.915, 3.994, 12.653], [-6.758, 4.491, 12.848], [2.06, 6.031, 12.883], [-3.466, 6.867, 13.019], [-0.365, 9.188, 13.211], [-4.349, 11.274, 14.808], [0.056, 2.029, 14.848], [0.44, 4.803, 14.842], [-4.747, 8.46, 14.825], [0.885, 7.576, 14.863], [-5.161, 5.63, 14.87], [-5.583, 2.853, 14.877], [-2.691, 2.434, 14.889], [-2.327, 5.212, 14.878], [-1.96, 8.022, 14.918], [-0.731, 6.416, 17.002], [-3.151, 9.643, 16.98], [-1.535, 0.806, 16.963], [-3.946, 4.024, 16.969], [-6.357, 7.229, 16.962], [-3.548, 6.839, 17.094], [2.081, 6.027, 17.082], [-0.341, 9.232, 17.09], [-6.76, 4.415, 17.092], [-1.13, 3.611, 17.088], [0.861, 7.626, 19.126], [-5.555, 2.812, 19.126], [0.063, 2.014, 19.128], [-2.341, 5.225, 19.129], [-4.758, 8.428, 19.123], [0.463, 4.824, 19.127], [-1.941, 8.028, 19.129], [-4.358, 11.24, 19.127], [-2.75, 2.413, 19.124], [-5.152, 5.622, 19.125], [2.07, 6.017, 21.16], [-0.333, 9.236, 21.167], [-6.76, 4.417, 21.15], [-1.153, 3.607, 21.167], [-3.552, 6.835, 21.16], [-0.742, 6.422, 21.278], [-3.135, 9.648, 21.253], [-1.538, 0.808, 21.291], [-3.961, 4.013, 21.284], [-6.374, 7.212, 21.252]]}}], "notes_on_the_results": {"notes": ["at electron barriers under 0.28 eV the Fermi level is inside r²SCAN's own conduction band, whose electrons may hold the barrier up", "at hole barriers under 0.02 eV the Fermi level is inside r²SCAN's own valence band, whose holes may hold the barrier up", "the search could add or remove atoms at the chemical potentials given, as if from a reservoir, and the interface energy includes what that gained; had the two crystals been their only source, with pure elements left over, the same cells would give 1.38 J/m², or less if those elements reacted in turn"]}, "run_times": ["structure search with the learned potential PET-MAD, 2 runs (126 to 151 atoms): 659 to 821 s each on 16 vCPUs (AMD EPYC).", "r²SCAN relaxation in our DFT code, 2 runs (126 to 151 atoms): 113 to 427 s each on 16 vCPUs (AMD EPYC, Intel Xeon).", "r²SCAN single point in our DFT code (126 atoms): 680 s on 16 vCPUs (AMD EPYC).", "r²SCAN single point in our DFT code (151 atoms): 294 s on 16 vCPUs (Intel Xeon)."]}